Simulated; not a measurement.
{"title": "F₂ breaking the last Ge–Si back bond of (*Si)GeF₃, on Si₀.₅Ge₀.₅(100)-(2×1), with one F on each dimer atom (after 2 F₂), at site 5", "sort": "cleavage of the last back bond", "process": "chemical etching, by neutral molecules or atoms in a vacuum, with no ions, light or solvent", "equation": "(*Si)GeF₃ + F₂(g) → *SiF + GeF₄(g)", "notation": "A star marks an atom that is bound to the rest of the solid, a dot a dangling bond, and (g) one molecule or atom in the gas.", "surface": "Si₀.₅Ge₀.₅(100)-(2×1), with one F on each dimer atom. It was made from the H-ended face, with F in place of each H. The surface had already been through (*Ge)(*Si)(*SiF)GeF + F₂(g) → (*Ge)(*Si)GeF₂ + *SiF₂. Then came (*Ge)(*Si)GeF₂ + F₂(g) → (*Si)GeF₃ + *GeF. Each earlier step gave the lowest such product that a search found, whatever its barrier.", "molecules": ["F₂, fluorine"], "series": [{"series": "A molecule breaks one of a surface atom's bonds (the proton's relay: none; the surface: Si₀.₅Ge₀.₅(100)-(2×1), with one F on each dimer atom; the site: 5; the bond: to *Si (a back bond); the atom's end groups: F₃; the atom's bonds to the solid: 1; the earlier steps: 2 × F₂)", "what_changes": "the etchant", "here": "F₂"}, {"series": "A molecule breaks one of a surface atom's bonds (the etchant: F₂; the proton's relay: none; the atom's end groups: F₃; the atom's bonds to the solid: 1; the earlier steps: 2 × F₂; the kind of bond: one to the solid)", "what_changes": "the surface and its site", "here": "Si₀.₅Ge₀.₅(100)-(2×1), with one F on each dimer atom; site 5; (*Si)GeF₃; bond to *Si (a back bond)"}, {"series": "A molecule breaks one of a surface atom's bonds (the etchant: F₂; the proton's relay: none; the surface: Si₀.₅Ge₀.₅(100)-(2×1), with one F on each dimer atom; the site: 5; the atom's end groups at first: F; the kind of bond: one to the solid; the earlier steps' gas: F₂)", "what_changes": "the number of earlier steps on that atom, and where an atom has unlike bonds the one that breaks", "here": "2, (*Si)GeF₃, bond to *Si (a back bond)"}, {"series": "A molecule breaks one of a surface atom's bonds (the etchant: X₂; the proton's relay: none; the surface: Si₀.₅Ge₀.₅(100)-(2×1), with one X on each dimer atom; the site: atom 54, (*Si)GeX₃; the bond: to *Si (a back bond); the atom's end groups: X₃; the atom's bonds to the solid: 1; the earlier steps: 2 × X₂)", "what_changes": "the halogen X", "here": "F"}], "method": {"slab": "The slab was cut from the bulk crystal, with 7 atomic layers and an H-capped back. The lowest 2 layers and their H are held. For this record DFT relaxed all but the 32 held atoms of the slab's 84 (Ge₂₈Si₂₈H₁₆F₁₂), in a periodic cell of 11.07 by 11.07 Å at 90° (1.22 nm²) that is 27.5 Å high. The cell's sides and the held atoms' places were set beforehand, with our DFT code, another plane-wave PAW code.", "dft": "Plane-wave PAW DFT in VASP 6.6.1, with a cutoff of 500 eV, a 2×2 mesh of k-points shifted from Γ by 0.5 and 0.5 of a step, Gaussian smearing of 0.01 eV and a dipole correction. Each gas is one molecule in a box, at the same cutoff. The PAW datasets are VASP's F_GW_new, Ge_GW, Ge_d, H_GW and Si, whose projectors are applied in real space on slabs. Of an element's two, the one with the d shell as valence is for its atoms in the bonds that the search named, those that leave, those bound to N, O or F before the step, and a gas's. Structures were converged on r²SCAN+rVV10's own forces, to 0.03 eV/Å unless a doubt says otherwise, by our optimiser, in which a learned potential only chooses the next point. Each energy is then a single point from a fresh start, with its total moment held at a whole number. Where a closed shell on a slab had orbitals that polarise easily, or a narrow gap, a start with opposed moments was tried too, and a triplet if that won, if the gap was narrow or, in r²SCAN+rVV10, if one atom had filled and empty levels close together. A molecule with a small gap was tried at other total moments. Other methods began from r²SCAN+rVV10's moments, and on a slab kept an open shell's total. The lowest state is given, and that search can miss a lower one. The values in HSE06-D3(BJ), rev-vdW-DF2 and RPBE are such single points on r²SCAN+rVV10's structures, and not those methods' own minima or saddles. RPBE has no dispersion term, so can put a state that dispersion binds, as it does a large adsorbed molecule, far too high. Short launches in RPBE start each run, seed its spins, and print the charges of r²SCAN+rVV10's orbitals, which they then hold still. Their energies and forces, of which VASP can warn, aren't used. HSE06's exact exchange is on VASP's coarser grid (PRECFOCK = Fast), which by an estimate puts about 1% of such cases off by 0.02 to 0.05 eV, or over 10% of a small value.", "search": "Paths were searched with the potential PET-MAD (PET-MAD-S 1.6, learned from r²SCAN without spin), with D3(BJ) added. From 1 choice of reacting atoms it relaxed 144 poses with the bonds half made, tried to climb from 22 of them to saddles, and drove the bonds from 26 other starts, and found 4 paths, repeats included. One of the lowest paths was then tried in DFT. A path, or another reaction altogether, may exist. Beside those counts, a second search from 40 new starts, with another learned potential, offered DFT no further path. Paths that begin after some other reaction were refused. That was so for 5 of the first search's tries, so another reaction may come first. The lowest product was also sought by a second search, from new starts. In a further try DFT led the etchant to the bond along 1 open line, which PET-MAD had helped to choose. On a line, one of the etchant's atoms was held near points 0.2 Å apart while the rest relaxed roughly, and was then let go. Saddles were sought freely from the humps of any line that ended as asked. Of 1 start, none gave the step's new bonds with no other change, and 1 took the etchant to another atom or bond. The adsorbed complex was relaxed from a minimum that this try or an earlier search had met.", "zero_point_terms": "They are harmonic, from the vibrations of 11 atoms at and around the reacting bonds, with all the others held. DFT's are from central differences of 0.03 Å, which soften the turning of an X–H, so that a free H₂'s or HF's reads up to about 200i cm⁻¹. "}, "known_errors": ["Where 17 saddles from the same search were set against experiments, mostly for small molecules on silicon and metals, r²SCAN+rVV10's energy from the gas was off by 0.38 eV on average (70% of their mean size), and too low in 16. Against seven measured activation energies of eliminations from silanes, halodisilanes and germanes in the gas, r²SCAN+rVV10 with zero-point terms was off by 0.18 eV on average (8%), and missed our mark on the changes between like reactions (0.28 eV off, or about 100% of their mean size). On those molecules ωB97M-V (7%) and CCSD(T) (5%) met our marks. The highest step of one atom's removal didn't predict the measured activation energies of eight whole etches of Si and SiO₂, and missed our mark. Three of those, all by halogens or their atoms, had a stage for which no path to a stable product was found, and the other five were off by 0.8 eV on average (about 80%). These checks, and any counts of repeated searches, are from calculations in our DFT code, another code. The quickest 26 of 28 steps that were searched afresh in both codes had the same sort of outcome, though in one a search found only a part of the path. Their r²SCAN+rVV10 barriers and other energies differed by a mean 0.018 eV (under 2%), and by at most 0.05 eV but for two reaction energies (0.13 and 0.28 eV), whose searches probably found different products. The other 2 weren't compared.", "In a random 44 steps with a whole barrier, a harder search from another seed moved that by a mean 0.04 eV (3%), and lowered no highest saddle by over 0.05 eV, but in two it found only a barrier 0.3 or 0.5 eV (5 or 48%) higher. Of eight with a partial or stray path, it lowered one by 1.05 eV (75% of those barriers' mean). Of 11 with no barrier, it gave a saddle in one. ", "Energies are electronic ones, extrapolated to no smearing, with no zero-point, thermal or entropy terms and no spin–orbit coupling. They hold for this slab and coverage, and the slab's size wasn't varied for this case.", "A surface that earlier steps prepared may not be in its lowest form. ", "The earlier steps leave the group in a pit, where its neighbours' new atoms can press on it, and its leaving relieves that strain. "], "doubts": ["In this step both of the molecule's halves form new bonds. A step in which one atom is taken and the rest escapes as a radical wasn't searched, and may be easier.", "The alloy is one random arrangement, with each layer half Ge and every dimer Si–Ge, whereas Ge gathers at a real face."], "reacting_bonds": {"mechanism_searched": "The reacting Ge atom gains F, and the Si atom from which it parts gains F.", "where_the_product's_search_began": "directly", "bonds_to_form": ["Ge54–F85", "Si43–F86"], "bonds_to_break": ["F85–F86", "Ge54–Si43"]}, "outcome": "No path for this step was found, so the barrier is unknown. The search ended thus: “The etchant had already reacted where the path began.” The product is the lowest that a separate search with the potential found, relaxed by DFT.", "values": [{"quantity": "barrier", "definition": "No path was found.", "eV": null}, {"quantity": "adsorption energy", "definition": "The energy of the adsorbed complex less that of the reactants apart. It's negative where the gas binds, before it reacts. Only places near the reacting sites were searched.", "eV": {"r²SCAN+rVV10": -0.18, "HSE06-D3(BJ)": -0.04, "rev-vdW-DF2": -0.11, "RPBE": 0.18}, "agreement": "The slab's 3 methods with dispersion agree on the sign, and span 0.14 eV, or 78% of r²SCAN+rVV10's value. RPBE, without dispersion, has the opposite sign to r²SCAN+rVV10.", "zero_point_term_to_add_eV": {"r²SCAN+rVV10": 0.02}}, {"quantity": "reaction energy", "definition": "The energy of the products apart less that of the reactants apart. It's negative where the step releases energy.", "eV": {"r²SCAN+rVV10": -6.0, "HSE06-D3(BJ)": -6.03, "rev-vdW-DF2": -5.81, "RPBE": -6.51}, "agreement": "The slab's 3 methods with dispersion agree on the sign, and span 0.22 eV, or 4% of r²SCAN+rVV10's value. RPBE, without dispersion, has the same sign as r²SCAN+rVV10.", "zero_point_term_to_add_eV": {"r²SCAN+rVV10": 0.05}}], "states": {"about": "All of these are r²SCAN+rVV10's, unless a key names another method. An atom's number is its place in the cell, and a bonded neighbour is any atom within about 1.3 times the sum of the covalent radii, which at a saddle can be a mere contact. Energies count from the surface before the step, with any arriving gas far away. A slab's gap and edges are those of the whole thin slab at its k-points, surface states and underside included, so they aren't the material's own. Those points omit Γ, so they can overstate even the slab's gap, and serve only to compare states. Where a molecule has no bound empty level, its LUMO is a state of its box. The dipole is the whole cell's, and is positive where its positive end is on top. Bader's charges are left out where their basins were doubtful, and on a slab with covalent bonds between like atoms, where their signs can mislead. Hirshfeld's are on another scale, and are usually several times smaller. ", "in_order": [{"state": "the surface before the step", "is": "a minimum", "lengths_Å": {"Ge54–Si43": 2.37}, "bonded_neighbours_Å": {"Si43": "Si51 2.35, Si34 2.36, Si35 2.37, Ge54 2.37", "Ge54": "F78 1.70, F81 1.76, F83 1.76, F84 2.27, Si43 2.37"}, "hirshfeld_charges_e": {"Si43": 0.01, "Ge54": 0.49}, "gap_eV": {"r²SCAN+rVV10": 1.66, "HSE06-D3(BJ)": 2.08}, "band_edges_from_the_vacuum_eV": {"r²SCAN+rVV10": {"highest_filled": -7.3, "lowest_empty": -5.64}, "HSE06-D3(BJ)": {"highest_filled": -7.65, "lowest_empty": -5.56}}, "dipole_e_Å": -1.54}, {"state": "the arriving gas", "is": "a molecule of F₂", "lengths_Å": {"F85–F86": 1.4}, "bonded_neighbours_Å": {"F85": "F86 1.40", "F86": "F85 1.40"}, "hirshfeld_charges_e": {"F85": 0.0, "F86": 0.0}, "homo_lumo_gap_eV": {"r²SCAN+rVV10": 4.66, "HSE06-D3(BJ)": 7.13}}, {"state": "the adsorbed complex", "is": "a minimum off the path, the lowest that was found with the gas whole, which may lie at another site", "energy_eV": -0.18, "lengths_Å": {"F85–F86": 1.4, "F85–F75": 2.57, "F86–Si55": 3.22}, "bonded_neighbours_Å": {"Si55": "F82 1.58, F79 1.60, Si48 2.34, Si47 2.35", "F75": "Si51 1.60", "F85": "F86 1.40", "F86": "F85 1.40"}, "hirshfeld_charges_e": {"Si55": 0.34, "F75": -0.16, "F85": 0.03, "F86": 0.03}, "gap_eV": {"r²SCAN+rVV10": 1.36, "HSE06-D3(BJ)": 2.08}, "dipole_e_Å": -1.51}, {"state": "the surface after the step", "is": "a minimum", "lengths_Å": {"Si43–F86": 1.61}, "bonded_neighbours_Å": {"Si43": "F86 1.61, Si51 2.34, Si35 2.35, Si34 2.38", "F86": "Si43 1.61"}, "hirshfeld_charges_e": {"Si43": 0.17, "F86": -0.17}, "gap_eV": {"r²SCAN+rVV10": 1.58, "HSE06-D3(BJ)": 2.01}, "band_edges_from_the_vacuum_eV": {"r²SCAN+rVV10": {"highest_filled": -7.06, "lowest_empty": -5.48}, "HSE06-D3(BJ)": {"highest_filled": -7.39, "lowest_empty": -5.38}}, "dipole_e_Å": -1.37}, {"state": "the leaving gas", "is": "a molecule of GeF₄", "lengths_Å": {"Ge54–F85": 1.69}, "bonded_neighbours_Å": {"Ge54": "F78 1.69, F85 1.69, F81 1.69, F83 1.69", "F85": "Ge54 1.69"}, "hirshfeld_charges_e": {"Ge54": 0.79, "F85": -0.2}, "homo_lumo_gap_eV": {"r²SCAN+rVV10": 8.15, "HSE06-D3(BJ)": 9.75}}]}, "structures": {"about": "Positions in Å of the reacting groups and the atoms that hold them, with the vacuum along +z. The minima and saddles are r²SCAN+rVV10's. The slab is periodic in its plane, so two bonded atoms may be printed a cell apart.", "the surface before the step": "Si34 5.62 8.33 12.59; Si35 2.70 10.97 12.46; Si43 4.26 9.82 13.82; Si51 5.08 11.59 15.13; Ge54 3.86 8.41 15.69; F78 3.09 8.79 17.16; F81 3.60 6.69 15.43; F83 5.55 8.26 16.14; F84 1.77 8.31 14.80", "the surface after the step": "Si34 5.50 8.31 12.63; Si35 2.77 11.12 12.34; Si43 4.09 9.84 13.79; Si51 4.99 11.50 15.16; F84 2.41 6.87 15.33; F86 2.92 9.12 14.64"}, "run_times": ["r²SCAN+rVV10 relaxation in VASP, with the learned potential PET-MAD choosing the steps, 2 runs (80 atoms): 588 to 667 s each on 16 vCPUs (AMD EPYC).", "r²SCAN+rVV10 single point in VASP, after a rough start in RPBE, 20 runs (80 to 86 atoms): 288 to 1,144 s each on 32 vCPUs (AMD EPYC, Intel Xeon).", "search for the lowest product with the learned potential PET-MAD and D3(BJ), 3 runs (82 to 86 atoms): 98 to 332 s each on 16 vCPUs (AMD EPYC, Intel Xeon).", "r²SCAN+rVV10 relaxation of a molecule in VASP, with the learned potential PET-MAD choosing the steps, 3 runs (2 to 5 atoms): 99 to 126 s each on 8 vCPUs (AMD EPYC, Intel Xeon).", "r²SCAN+rVV10 single point of a molecule in VASP, after a rough start in RPBE, 3 runs (2 to 5 atoms): 93 to 135 s each on 8 vCPUs (AMD EPYC, Intel Xeon).", "r²SCAN+rVV10 relaxation in VASP, with the learned potential PET-MAD choosing the steps, 16 runs (81 to 86 atoms): 324 to 1,271 s each on 32 vCPUs (AMD EPYC, Intel Xeon).", "relaxations with the learned potential PET-MAD and D3(BJ) (84 atoms): 202 s on 8 vCPUs (AMD EPYC).", "search for the step's paths with the learned potential PET-MAD and D3(BJ), 2 runs (86 atoms): 1,392 to 7,809 s each on 16 vCPUs (AMD EPYC).", "starts for a second search with the learned potential PET-MAD and D3(BJ), 2 runs (86 atoms): 203 to 368 s each on 8 vCPUs (AMD EPYC, Intel Xeon).", "searches for saddles and their ends with a learned potential, and not DFT, 2 runs (86 atoms): 185 to 191 s each on one shared H100.", "r²SCAN+rVV10 search for saddles and their ends in VASP, with the learned potential PET-MAD choosing the steps, 2 runs (86 atoms): 22,755 to 35,144 s each on 32 vCPUs (Intel Xeon).", "first guesses at the step's saddles with the learned potential PET-MAD and D3(BJ) (86 atoms): 250 s on 16 vCPUs (Intel Xeon).", "relaxations with a learned potential, and not DFT (81 atoms): 6 s on one shared H100.", "checks of the proposed structures with the learned potential PET-MAD and D3(BJ) (86 atoms): 39 s on 8 vCPUs (AMD EPYC).", "rev-vdW-DF2 single point of a molecule in VASP, after a rough start in RPBE, 2 runs (2 to 5 atoms): 37 to 82 s each on 8 vCPUs (AMD EPYC, Intel Xeon).", "RPBE single point of a molecule in VASP, after a rough start in RPBE, 2 runs (2 to 5 atoms): 24 to 48 s each on 8 vCPUs (AMD EPYC, Intel Xeon).", "HSE06-D3(BJ) single point of a molecule in VASP, after a rough start in RPBE, 2 runs (2 to 5 atoms): 30 to 34 s each on 8 vCPUs (AMD EPYC, Intel Xeon).", "rev-vdW-DF2 single point in VASP, after a rough start in RPBE, 6 runs (81 to 86 atoms): 226 to 438 s each on 16 vCPUs (AMD EPYC, Intel Xeon).", "RPBE single point in VASP, after a rough start in RPBE, 6 runs (81 to 86 atoms): 196 to 329 s each on 16 vCPUs (AMD EPYC, Intel Xeon).", "HSE06-D3(BJ) single point in VASP, after a rough start in RPBE, 6 runs (81 to 86 atoms): 1,102 to 4,780 s each on 32 vCPUs (AMD EPYC, Intel Xeon).", "r²SCAN+rVV10 force constants by finite differences in VASP, 7 runs (81 to 86 atoms): 3,837 to 9,403 s each on 32 vCPUs (AMD EPYC, Intel Xeon).", "r²SCAN+rVV10 force constants by finite differences in VASP, 2 runs (2 to 5 atoms): 323 to 847 s each on 8 vCPUs (AMD EPYC, Intel Xeon).", "search for open lines to the bond with the learned potential PET-MAD and D3(BJ) (86 atoms): 360 s on 16 vCPUs (Intel Xeon).", "r²SCAN+rVV10 search for a direct attack in VASP, with the learned potential PET-MAD choosing the steps (86 atoms): 13,685 s on 32 vCPUs (AMD EPYC)."]}